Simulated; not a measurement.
{"material": "amorphous SiO₂/largely crystalline HfO₂ with an oxide layer of 75% Zr and 25% B", "family": "dipole layers between amorphous silica and largely crystalline hafnia", "design": {"dopant": "B", "codopant": "Zr", "share": 75}, "added_cations_1e14_per_cm2": {"B": 1.81, "Zr": 5.44}, "method": "Learned potentials made this structure. NEP89 quenched the two films, and PET-MAD relaxed them, and then, with every mass set to 25 u, melted the middle of the stack at 5000 K, held it at 3200 K for 4.5 ps, cooled it to 1400 K in 9 ps and then to 100 K, and relaxed it. r²SCAN at 500 eV (PAW, Γ point, dipole correction) then relaxed it for up to 12 steps, towards 0.12 eV/Å. Atoms tagged 0 stayed where the potentials put them, and those tagged 2 moved as one body. The undoped stacks' and crystalline oxides' values were calculated beforehand in the DFT code, with the same PAW files. A threshold shift is the vacuum step of a blank, which is the same stack with a layer of HfO₂, less this stack's.", "check_against_measurements": "This method missed its check: for six elements, differences between mean shifts were 0.32 V off, where 0.25 was allowed and predicting no change gives 0.44. That supports a large change's direction, and not its size. The other quantities are unchecked. No measured shift was compared for B. No measured shift was compared for Zr.", "limits": "There is no silicon channel, gate metal or fixed charge, and the layer was put at the interface by hand. The potentials have no explicit long-range electrostatics. PET-MAD's energies favour large dipoles more than r²SCAN's do, so it probably exaggerates differences between layers. The slab's free faces can set its gap. The melt's height is fixed by an assumed volume for each oxide, which the added thickness mostly repeats.", "note": "This is one small glass. Its step scatters from glass to glass by 0.6 to 1.2 V, depending on the layer, so only the mean of many is a prediction. A state's shares are as the DFT code divides it among the atoms, and another division would give other shares.", "zero_of_the_shifts": "The blank only adds HfO₂ to HfO₂, which should shift nothing, yet its vacuum step lies 0.26 ± 0.05 V from that of the stack with no layer, for an unknown cause. So the zero of these shifts is unsure by about that much, and those from the blank were mostly more negative than the measured ones. This layer's mean shift is negative from the blank and positive from the stack with no layer, so the calculation doesn't show which way it moves a threshold.", "threshold_shift_of_all_cells_V": {"mean": -0.106, "standard_error": 0.074, "cells": 128, "mean_from_the_stack_with_no_layer": 0.158}, "r2SCAN": {"vacuum_step_hafnia_less_silica_eV": -2.484, "slab_gap_eV": 3.784, "highest_filled_state_shares": {"Si": 0.03, "O": 0.96, "Hf": 0.01, "Zr": 0.01, "B": 0.0}, "lowest_empty_state_shares": {"Si": 0.0, "O": 0.39, "Hf": 0.6, "Zr": 0.01, "B": 0.0}, "threshold_shift_V": 1.091, "largest_force_left_eV_per_angstrom": 0.088, "dopants": {"B": {"effective_coordination_number": 2.92, "oxygen_bond_angstrom": 1.368, "share_of_its_oxygens_on_Si": 0.17, "share_of_its_oxygens_on_Hf": 0.83}, "Zr": {"effective_coordination_number": 5.17, "oxygen_bond_angstrom": 2.09, "share_of_its_oxygens_on_Si": 0.34, "share_of_its_oxygens_on_Hf": 0.66}}, "Si_O_Si_bridges": 42, "oxygens_on_one_Si": 12, "O_O_bonds": 0}, "structure_from_the_learned_potentials": {"cell_angstrom": [10.5, 10.5, 29.0], "elements": "Si O O O O O O O O O Si Si O Si O O O O O Si O O Si Si Si O O Si O O O O O Si Si Si Si O O O Si O Si O O Si O Si O O O O O O O Si Si O O Si O Si Si O O Si O O O O O Si Hf Hf O Hf Hf O O O Hf O Hf O O O O O O O O O O O Hf Hf O O O O O O O O O O O Hf O O O Hf O Hf Hf O Hf O O Hf O Hf Hf O O Hf O O Hf O O Hf Hf O Hf O O O Hf O Hf O O Hf Zr Zr O O O O O O O Zr Zr Zr O O O B O B O O Zr O O", "tags": "01001000000011111010000110011010001111010101011010101011001001100001111011121212221222222221112211222112122112121211121212221112211121211112122111111111111111111111111", "positions_angstrom": [[1.001, 0.464, 6.215], [3.785, 9.976, 12.98], [0.733, 9.462, 5.588], [10.414, 1.648, 5.873], [0.051, 6.446, 12.283], [9.079, 9.995, 8.552], [3.467, 5.588, 7.427], [7.79, 6.24, 5.227], [2.524, 7.428, 5.602], [0.857, 7.606, 7.54], [3.625, 1.691, 6.678], [9.263, 5.832, 5.81], [10.336, 1.55, 9.92], [4.835, 8.856, 13.351], [8.972, 1.688, 12.563], [4.908, 4.856, 13.652], [7.696, 6.771, 11.363], [1.061, 4.887, 7.776], [2.358, 5.55, 11.896], [0.24, 6.236, 8.169], [2.949, 3.075, 7.165], [9.174, 3.035, 7.906], [0.988, 7.881, 5.937], [7.543, 5.212, 11.027], [3.61, 2.869, 10.411], [4.939, 6.402, 5.279], [7.831, 2.153, 5.849], [0.79, 7.828, 12.794], [0.419, 6.107, 9.803], [4.55, 7.909, 7.359], [5.973, 4.807, 11.236], [6.599, 3.22, 7.906], [0.977, 0.293, 7.821], [2.572, 4.368, 8.039], [7.929, 2.679, 11.884], [0.026, 0.111, 9.121], [0.798, 2.151, 11.085], [7.392, 9.148, 10.437], [10.41, 6.859, 5.217], [5.566, 8.145, 12.122], [3.802, 6.824, 6.394], [7.772, 2.459, 10.246], [9.294, 2.764, 6.283], [7.982, 4.89, 9.495], [5.089, 1.95, 6.011], [6.571, 7.846, 10.922], [3.033, 4.126, 9.561], [7.906, 3.385, 8.884], [2.048, 8.244, 11.861], [3.947, 0.714, 7.912], [2.182, 4.558, 14.815], [9.305, 6.053, 7.434], [0.908, 9.742, 10.119], [6.349, 5.993, 7.389], [2.345, 1.829, 10.477], [5.371, 3.889, 12.449], [7.565, 9.588, 8.883], [6.233, 4.165, 5.452], [0.588, 3.772, 11.25], [6.339, 5.727, 5.782], [6.504, 0.295, 8.657], [4.958, 0.607, 9.158], [0.848, 5.432, 11.255], [2.498, 0.951, 5.767], [7.126, 8.416, 7.864], [6.422, 2.822, 6.32], [9.533, 4.225, 5.557], [8.403, 4.258, 12.017], [5.703, 7.239, 9.686], [4.89, 2.117, 9.799], [4.23, 10.092, 10.186], [5.906, 7.376, 8.094], [1.886, 8.38, 19.679], [6.926, 0.376, 18.27], [4.305, 7.647, 14.367], [8.764, 7.117, 23.354], [7.019, 5.777, 18.678], [1.76, 8.371, 21.77], [3.754, 7.051, 19.713], [1.763, 0.396, 21.965], [3.513, 9.783, 22.254], [5.262, 8.371, 21.772], [8.864, 2.853, 19.742], [0.016, 5.967, 23.778], [3.512, 3.16, 23.725], [8.763, 5.644, 21.968], [0.013, 8.407, 23.727], [5.261, 3.121, 21.768], [7.009, 3.159, 23.724], [7.012, 8.41, 23.729], [3.514, 0.72, 23.778], [1.579, 1.572, 17.737], [3.446, 4.268, 20.086], [0.239, 9.628, 15.647], [3.513, 4.532, 22.254], [0.013, 9.782, 22.256], [1.881, 4.191, 17.893], [5.496, 1.813, 17.837], [0.013, 3.159, 23.723], [7.012, 0.72, 23.783], [1.763, 3.122, 21.769], [1.434, 6.524, 19.049], [8.841, 9.927, 18.214], [3.514, 5.969, 23.781], [8.926, 6.745, 18.546], [8.762, 8.371, 21.772], [5.265, 0.396, 21.964], [3.646, 0.882, 17.512], [10.477, 1.733, 19.758], [5.262, 5.646, 21.965], [0.338, 1.585, 15.308], [7.012, 9.782, 22.258], [3.414, 9.712, 16.217], [1.764, 7.116, 23.352], [5.254, 3.03, 19.541], [6.779, 9.936, 16.408], [1.64, 8.21, 16.088], [8.762, 0.395, 21.969], [6.946, 7.131, 20.094], [5.263, 1.867, 23.352], [7.002, 4.35, 20.143], [8.763, 1.868, 23.354], [5.262, 7.117, 23.354], [7.011, 5.97, 23.778], [3.502, 9.519, 20.174], [5.258, 8.362, 19.67], [6.998, 9.653, 20.009], [0.013, 0.72, 23.779], [1.764, 1.869, 23.352], [8.909, 1.973, 17.458], [10.466, 4.308, 19.949], [0.017, 5.522, 18.011], [7.011, 4.533, 22.253], [0.021, 9.096, 20.19], [0.014, 4.533, 22.253], [7.112, 1.828, 19.725], [3.507, 1.839, 19.411], [0.45, 6.753, 16.602], [8.702, 8.441, 19.648], [1.766, 5.647, 21.962], [10.007, 0.411, 13.766], [3.509, 8.41, 23.724], [8.762, 3.121, 21.77], [1.704, 2.836, 19.569], [1.673, 3.01, 15.933], [0.002, 0.316, 17.213], [10.192, 3.882, 16.567], [8.454, 4.201, 18.014], [3.345, 7.096, 16.848], [5.998, 9.382, 14.412], [6.463, 2.683, 12.655], [1.606, 7.42, 14.198], [5.893, 7.311, 17.785], [2.535, 10.08, 11.3], [4.958, 8.48, 16.294], [3.376, 5.64, 18.379], [1.005, 1.119, 12.359], [5.251, 4.667, 18.244], [10.315, 9.087, 13.022], [7.08, 10.023, 15.07], [3.435, 2.146, 16.05], [9.14, 3.291, 17.168], [3.967, 3.251, 11.924], [1.407, 9.333, 17.944], [3.137, 5.824, 13.686], [8.174, 0.028, 14.555], [5.101, 9.79, 18.182]]}, "structure_after_r2SCAN": {"cell_angstrom": [10.5, 10.5, 29.0], "elements": "Si O O O O O O O O O Si Si O Si O O O O O Si O O Si Si Si O O Si O O O O O Si Si Si Si O O O Si O Si O O Si O Si O O O O O O O Si Si O O Si O Si Si O O Si O O O O O Si Hf Hf O Hf Hf O O O Hf O Hf O O O O O O O O O O O Hf Hf O O O O O O O O O O O Hf O O O Hf O Hf Hf O Hf O O Hf O Hf Hf O O Hf O O Hf O O Hf Hf O Hf O O O Hf O Hf O O Hf Zr Zr O O O O O O O Zr Zr Zr O O O B O B O O Zr O O", "tags": "01001000000011111010000110011010001111010101011010101011001001100001111011121212221222222221112211222112122112121211121212221112211121211112122111111111111111111111111", "positions_angstrom": [[1.001, 0.464, 6.215], [3.785, 9.977, 12.91], [0.733, 9.462, 5.588], [10.414, 1.648, 5.873], [-0.042, 6.4, 12.247], [9.079, 9.995, 8.552], [3.467, 5.588, 7.427], [7.79, 6.24, 5.227], [2.524, 7.428, 5.602], [0.857, 7.606, 7.54], [3.625, 1.691, 6.678], [9.263, 5.832, 5.81], [10.308, 1.528, 9.92], [4.767, 8.798, 13.285], [8.765, 1.589, 12.532], [4.779, 4.86, 13.673], [7.675, 6.75, 11.39], [1.061, 4.887, 7.776], [2.285, 5.527, 11.909], [0.24, 6.236, 8.169], [2.949, 3.075, 7.165], [9.174, 3.035, 7.906], [0.988, 7.881, 5.937], [7.501, 5.193, 11.048], [3.571, 2.825, 10.42], [4.939, 6.402, 5.279], [7.831, 2.153, 5.849], [0.664, 7.806, 12.73], [0.398, 6.108, 9.801], [4.55, 7.909, 7.359], [5.922, 4.824, 11.269], [6.599, 3.22, 7.906], [0.977, 0.293, 7.821], [2.572, 4.368, 8.039], [7.802, 2.659, 11.87], [0.017, 0.104, 9.108], [0.754, 2.12, 11.098], [7.375, 9.124, 10.433], [10.41, 6.859, 5.217], [5.51, 8.071, 12.085], [3.802, 6.824, 6.394], [7.71, 2.454, 10.235], [9.294, 2.764, 6.283], [7.971, 4.881, 9.524], [5.089, 1.95, 6.011], [6.559, 7.815, 10.909], [2.999, 4.076, 9.564], [7.906, 3.385, 8.884], [1.983, 8.217, 11.876], [3.947, 0.714, 7.912], [1.957, 4.6, 14.823], [9.305, 6.053, 7.434], [0.883, 9.717, 10.108], [6.349, 5.993, 7.389], [2.313, 1.771, 10.531], [5.274, 3.913, 12.462], [7.565, 9.588, 8.883], [6.233, 4.165, 5.452], [0.531, 3.742, 11.237], [6.339, 5.727, 5.782], [6.504, 0.295, 8.657], [4.955, 0.583, 9.151], [0.79, 5.398, 11.239], [2.498, 0.951, 5.767], [7.126, 8.416, 7.864], [6.422, 2.822, 6.32], [9.533, 4.225, 5.557], [8.335, 4.216, 12.043], [5.701, 7.204, 9.679], [4.861, 2.067, 9.846], [4.23, 10.02, 10.139], [5.906, 7.376, 8.094], [1.424, 8.499, 19.596], [6.495, 0.565, 18.188], [4.116, 7.66, 14.302], [8.287, 7.281, 23.268], [6.577, 5.922, 18.58], [1.284, 8.535, 21.683], [3.304, 7.223, 19.572], [1.287, 0.561, 21.878], [3.036, 9.947, 22.167], [4.786, 8.535, 21.685], [8.387, 3.02, 19.665], [-0.461, 6.131, 23.691], [3.036, 3.324, 23.638], [8.286, 5.809, 21.882], [-0.464, 8.571, 23.64], [4.785, 3.285, 21.682], [6.532, 3.323, 23.637], [6.536, 8.574, 23.643], [3.038, 0.884, 23.692], [1.091, 1.638, 17.716], [2.982, 4.426, 20.013], [-0.041, 9.675, 15.517], [3.037, 4.696, 22.167], [-0.464, 9.946, 22.17], [1.434, 4.286, 17.824], [4.991, 1.952, 17.818], [-0.463, 3.323, 23.636], [6.535, 0.884, 23.696], [1.287, 3.286, 21.682], [0.986, 6.636, 18.958], [8.364, 9.998, 18.052], [3.037, 6.134, 23.694], [8.492, 6.864, 18.49], [8.286, 8.536, 21.685], [4.788, 0.56, 21.878], [3.176, 0.942, 17.511], [9.992, 1.903, 19.753], [4.785, 5.81, 21.878], [-0.043, 1.63, 15.277], [6.536, 9.946, 22.172], [3.021, 9.769, 16.163], [1.288, 7.281, 23.265], [4.78, 3.19, 19.461], [6.26, 10.352, 16.266], [1.293, 8.233, 16.02], [8.285, 0.559, 21.882], [6.474, 7.27, 20.008], [4.787, 2.031, 23.265], [6.553, 4.51, 20.062], [8.286, 2.032, 23.267], [4.786, 7.281, 23.268], [6.535, 6.134, 23.692], [3.027, 9.678, 20.067], [4.812, 8.514, 19.585], [6.559, 9.813, 19.932], [-0.463, 0.884, 23.692], [1.288, 2.033, 23.265], [8.422, 2.068, 17.393], [9.988, 4.472, 19.863], [-0.448, 5.626, 17.925], [6.535, 4.697, 22.167], [-0.45, 9.247, 20.094], [-0.463, 4.697, 22.166], [6.65, 1.99, 19.662], [3.027, 1.987, 19.375], [0.032, 6.822, 16.51], [8.242, 8.585, 19.545], [1.289, 5.811, 21.875], [9.826, 0.361, 13.693], [3.032, 8.574, 23.637], [8.286, 3.285, 21.683], [1.225, 2.954, 19.507], [1.255, 3.096, 15.898], [-0.436, 0.379, 17.054], [9.762, 3.94, 16.527], [7.968, 4.322, 17.893], [2.996, 7.154, 16.734], [5.926, 9.232, 14.394], [6.356, 2.7, 12.671], [1.407, 7.421, 14.175], [5.544, 7.49, 17.667], [2.534, 10.018, 11.237], [4.626, 8.627, 16.202], [2.903, 5.759, 18.285], [0.872, 1.125, 12.398], [4.794, 4.83, 18.178], [10.165, 9.05, 12.914], [6.828, 10.12, 15.037], [2.968, 2.16, 16.03], [8.672, 3.383, 17.093], [3.893, 3.251, 11.926], [0.966, 9.41, 17.852], [2.996, 5.827, 13.71], [8.012, -0.001, 14.621], [4.698, 9.923, 18.103]]}, "run_times": ["melt and quench of 2 cells with the learned potential PET-MAD, 64 runs (167 atoms): 2,121 to 6,222 s each on 4 vCPUs (AMD EPYC, Intel Xeon).", "r²SCAN relaxation, 128 runs (167 atoms): 126 to 1,137 s each on 16 vCPUs (AMD EPYC, Intel Xeon).", "HSE06 single point, 4 runs (167 atoms): 639 to 1,405 s each on 16 vCPUs (AMD EPYC, Intel Xeon)."]}